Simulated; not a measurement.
{"formula": "CaWO4", "space_group": "I4_1/a", "property": "the optical frequencies, with the atoms that move in each", "method": {"name": "lattice dynamics at Γ, starting from the crystal as relaxed in revTPSS", "program": "VASP 6.6.1", "run_in": "revTPSS", "as_run": ["VASP calculated the vibrations at Γ from displacements in revTPSS, for the relaxed crystal."], "in_general": "The harmonic frequencies at the zone centre of the primitive cell are calculated in the ground state's own method and magnetic order, for a metal or an insulator. They leave out the longitudinal shift, anharmonicity and the rest of the zone, so they can't show that a crystal is stable. Against 15 or more crystals' measurements, r²SCAN's and HSE06's highest frequency was typically 2 or 3% off, more if soft. Our DFT code gives the force constants, or VASP the forces on displaced atoms, from which our own scripts take them. The scripts impose the crystal's symmetry and the acoustic sum rule, and find the modes."}, "notes": ["VASP calculated the vibrations at Γ from displacements in revTPSS, for the relaxed crystal."], "structure": {"origin_choice": 2, "cell": {"a": 5.257, "c": 11.341}, "sites": [["Ca", "4a", 0, 0.25, 0.125], ["W", "4b", 0, 0.25, 0.625], ["O", "16f", 0.1543, 0.0082, 0.7117]], "relaxed_in": "revTPSS", "starting_structure": "a measured one from the Crystallography Open Database"}, "values": {"lowest_optical_vibration_at_Γ_in_cm⁻¹": 77, "highest_vibration_at_Γ_without_the_longitudinal_shift_in_cm⁻¹": 905}, "notes_on_the_results": {"notes": ["Optical vibrations at Γ in cm⁻¹, each with the element that has the largest share of its kinetic energy: 77 (84% W), 115 (×2, 81% W), 136 (×2, 94% O), 172 (56% Ca), 188 (×2, 94% Ca), 194 (×2, 83% Ca), 210 (100% O), 217 (93% Ca), 230 (70% O), 260 (100% O), 270 (×2, 93% O), 296 (×2, 90% O), 320 (100% O), 323 (95% O), 387 (97% O), 393 (×2, 96% O), 422 (97% O), 429 (100% O), 771 (91% O), 780 (×2, 87% O), 786 (×2, 89% O), 824 (87% O), 899 (100% O), 905 (100% O). In a polar crystal these are the transverse frequencies.", "Each element's frequency in cm⁻¹, if one of its atoms moved in every primitive cell, all in step, with the other atoms held, as a root mean square over sites and directions: Ca 196, W 291 and O 517. The root mean square of all the frequencies at Γ, with the three acoustic ones as zero, is 446 cm⁻¹."]}, "run_times": {"this_calculation": ["VASP, revTPSS forces in one displaced cell for Γ phonons, 10 runs (12 atoms, 75 k-points): 73 s to 2.7 min each on 16 vCPUs, summing to 19 min."]}}